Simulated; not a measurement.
{"formula": "Ba2Re6S11", "space_group": "R-3c", "property": "elastic stiffness", "method": {"name": "r²SCAN, from the stresses under strains of about 1% with the atoms relaxed, at 0 K", "program": "dft", "known_error": "In our tests of r²SCAN on semiconductors and insulators without moments, the bulk modulus was typically 6% from the measured one (167 crystals), and the shear modulus 4%, mostly too high (57)."}, "notes": ["The constants are the independent ones, in Voigt's notation, with x along a and y in the plane of a and b.", "The first three moduli are a polycrystal's, as Hill's means of Reuss's and Voigt's bounds, and they give the sound speeds and the Debye temperature. The hydrostatic bulk modulus is a single crystal's, in the limit of zero pressure. The minimum conductivity is Cahill's estimate of what vibrations alone would carry in the same solid fully disordered, at high temperature, and isn't the crystal's.", "An elastically stable crystal can still have unstable vibrations.", "The values leave out spin–orbit coupling.", "The remaining notes are on the crystal's structure and ground state.", "The gap in r²SCAN is typically 20 to 30% too narrow, by our tests.", "With spin–orbit coupling a gap in r²SCAN is usually too narrow, so it needn't be nearer the real one than the gap without."], "caution": "The crystal's structure or ground state is in some doubt; see the notes after the results.", "structure": {"cell": {"a": 9.247, "c": 32.119}, "sites": [["Ba", "12c", 0, 0, 0.1884], ["Re", "36f", 0.0216, 0.1721, 0.4664], ["S", "12c", 0, 0, 0.0908], ["S", "18e", 0.7315, 0, 0.25], ["S", "36f", 0.0133, 0.3872, 0.1968]], "relaxed_in": "r²SCAN", "starting_structure": "a measured one from the Crystallography Open Database"}, "values": {"bulk_modulus_GPa": 62.4, "shear_modulus_GPa": 33.5, "young_modulus_GPa": 85.3, "poisson_ratio": 0.27, "elastically_stable": true, "elastic_constants_GPa": {"C11": 88.4, "C12": 33.9, "C13": 46.5, "C33": 157, "C44": 38.5, "C14": -4.3}, "density_g_per_cm3": 7.31, "hydrostatic_bulk_modulus_GPa": 59.5, "bulk_modulus_bounds_GPa": [59.5, 65.3], "shear_modulus_bounds_GPa": [32.5, 34.6], "universal_anisotropy_index": 0.43, "bulk_over_shear_modulus": 1.86, "young_moduli_along_x_y_z_GPa": [68.4, 68.4, 121], "linear_compressibilities_along_x_y_z_per_TPa": [7.43, 7.43, 1.97], "longitudinal_sound_speed_km_per_s": 3.83, "transverse_sound_speed_km_per_s": 2.14, "mean_sound_speed_km_per_s": 2.38, "debye_temperature_K": 258, "minimum_lattice_thermal_conductivity_W_per_m_K": 0.6}, "ground_state": {"method": "r²SCAN", "program": "dft", "energy_above_hull_meV_per_atom": 0, "magnetic_order": "none"}, "notes_on_the_results": {"notes": ["The remaining notes are on the crystal's structure and ground state.", "The ground state's band edges weren't searched for again with spin–orbit coupling, so its gap with that may be too wide."]}, "run_times": {"this_property": ["r²SCAN relaxation in a fixed cell for the elastic constants, 5 runs (38 atoms, 25 k-points): from 9 s (3 steps) to 49 s (5 steps) on 16 vCPUs, summing to 3.1 min."]}}